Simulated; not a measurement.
{"formula": "SiO2", "space_group": "C2/c", "property": "surface energy and band edges", "of": {"face": "(0 0 1)", "terminations": ["O, with SiO at 1.57 Å beneath it as cut", "SiO, with O at 0.55 Å beneath it as cut"]}, "method": {"name": "r²SCAN on a slab", "program": "dft"}, "notes": ["The cut breaks 2.9 Si–O (1.60 Å) bonds per nm², for the two new faces together.", "The slab's two sides differ, so its energy and stress are their means, and any pair of numbers is in the order of the terminations.", "The slab is bare and stoichiometric. A learned potential (PET-OMat) chose its cut.", "The remaining notes are on the crystal's structure and ground state.", "The gap in r²SCAN is typically 20 to 30% too narrow, by our tests."], "caution": "Some of these results are doubtful; see the notes after them.", "values": {"mean_surface_energy_J_per_m2": null, "ionisation_energy_eV": null, "electron_affinity_eV": null}, "structure": {"cell": {"a": 13.871, "b": 4.958, "c": 17.311, "beta": 106.3}, "sites": [["Si", "8f", 0.0203, 0.086, 0.0922], ["Si", "8f", 0.0572, 0.4323, 0.8391], ["Si", "8f", 0.2407, 0.2089, 0.1956], ["O", "4a", 0, 0, 0], ["O", "4e", 0, 0.4567, 0.25], ["O", "8f", 0.0005, 0.1658, 0.6446], ["O", "8f", 0.0537, 0.3337, 0.4031], ["O", "8f", 0.1351, 0.1811, 0.1277], ["O", "8f", 0.1724, 0.3631, 0.846], ["O", "8f", 0.2456, 0.0155, 0.2717]], "relaxed_in": "r²SCAN", "starting_structure": "a calculated one from the Materials Project", "slab": {"atoms": 72, "thickness_A": 33.2, "surface_cell": {"a": 4.96, "b": 7.37, "gamma": 109.7}}}, "ground_state": {"method": "r²SCAN", "program": "dft", "energy_above_hull_meV_per_atom": 12, "magnetic_order": "none"}, "notes_on_the_results": {"notes": ["As cut, the slab has an electric field inside, from a polar cut or from charge that passes between its sides, and it wasn't relaxed. Another termination of this face needn't have one. Such a field tilts a slab's levels, and makes its energy depend on its thickness. So its figures are unreliable, and none is given as a value.", "The remaining notes are on the crystal's structure and ground state.", "The crystal's relaxation began in space group P2_1/c with 72 atoms in the primitive cell, and ended within 0.03 Å of the higher symmetry of space group C2/c.", "The crystal lies 12 meV per atom above another structure of this formula, a measured one (COD 9005017) in space group P3_221."], "on_the_method": {"known_error": "None applies, since it gives no value."}}, "run_times": {"this_property": ["The learned potential PET-OMat, first guess at the structure, which DFT may not use (36 atoms): 14 s on 4 vCPUs (Intel Xeon).", "The learned potential PET-OMat, screening and relaxations of candidate slabs, 3 runs (at most 128 atoms): from 2.5 min (1 face) to 11 min (12 faces) on 16 vCPUs, summing to 21 min.", "r²SCAN relaxation in a fixed cell, 6 runs (cell with vacuum): from 38 s (72 atoms, 4 k-points, 7 steps) to 13 min (180 atoms, 10 k-points, 11 steps) on 16 vCPUs, summing to 23 min.", "r²SCAN single point, 14 runs: from 10 s (36 atoms, 30 k-points) to 8.5 min (180 atoms, 24 k-points, cell with vacuum) on 16 vCPUs, summing to 26 min.", "r²SCAN single point with band energies, 2 runs (cell with vacuum): 1.8 min (108 atoms, 10 k-points, bands at 18 k-points) and 10 min (180 atoms, 24 k-points, bands at 11 k-points) on 16 vCPUs (Intel Xeon).", "r²SCAN single point with band energies, 2 runs (36 atoms, bands at 1 k-point): 20 s (12 k-points) and 20 s (15 k-points) on 4 vCPUs (Intel Xeon).", "HSE06 single point, 3 runs: from 20 s (36 atoms, 12 k-points) to 16 min (108 atoms, 6 k-points, cell with vacuum) on 16 vCPUs (Intel Xeon), summing to 18 min.", "Together these used 27 vCPU-hours.", "These runs were for 4 cuts of its faces together."]}}